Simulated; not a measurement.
{"formula": "V4AlC2As", "space_group": "P-6m2", "property": "relaxed structure and formation energy", "method": {"name": "r²SCAN", "program": "dft", "known_error": "On alloys and other crystals with few anions or none in our tests, it missed measured formation enthalpies by 0.05 eV per atom and volumes by 1.5% on average. Its competing phases and elements may have used any of our builds. Put on one zero, their energies agreed within 0.13 meV per atom in nine of ten, but about one magnetic run in fifty ended in another state."}, "notes": ["A learned potential took the relaxation's first steps, and DFT finished it. No distortion of lower symmetry was looked for, except any that an order of spins or orbitals brings, so the crystal may be unstable against one.", "The hull is built from a list of measured and predicted phases of these elements, in the same method. Most of those were relaxed by a learned potential and then loosely by DFT, which in a few left the potential's cell as it was.", "In our tests the cohesive energies of 22 transition metals missed by 0.4 eV per atom on average, and a compound carries its elements' errors in proportion.", "The states at the Fermi level are averaged over about 0.1 eV.", "A label such as V1 counts that element's sites, in the structure's order.", "Our list of phases has no other structure of this formula, so none was compared."], "values": {"formation_energy_eV_per_atom": -0.584, "energy_above_hull_meV_per_atom": 52, "cohesive_energy_eV_per_atom": 5.63, "band_gap_eV": 0.0, "states_at_fermi_level_per_eV_per_atom": 0.49, "unenhanced_sommerfeld_coefficient_mJ_per_K2_per_mol_of_atoms": 1.16, "density_g_per_cm3": 5.78, "volume_Å3_per_atom": 11.84, "magnetic_order": "none", "dimensions_of_bonding": 3, "is_polar": false, "nearest_neighbours_Å": {"V–C": 2.02, "V–As": 2.5, "V–Al": 2.74}, "neighbours": {"V1": "3 C at 2.05 Å, 3 As at 2.50 Å and 9 V (3 at 2.76 and 6 at 3.00 Å) [VC₃As₃ octahedron, angles 73 to 96°]", "V2": "3 C at 2.02 Å, 3 Al at 2.74 Å and 9 V (3 at 2.76 and 6 at 3.00 Å)", "Al": "6 V at 2.74 Å and 6 Al at 3.00 Å [anticuboctahedron]", "C": "6 V (3 at 2.02 and 3 at 2.05 Å)", "As": "6 V at 2.50 Å and 6 As at 3.00 Å"}, "lowest_mixture_of_other_formulas": [{"formula": "V12Al3C8", "space_group": "P6_3/mcm", "share_of_atoms": 0.639, "formation_energy_eV_per_atom": -0.636, "structure_is_from": "the Materials Project"}, {"formula": "VAs", "space_group": "Cmcm", "share_of_atoms": 0.222, "formation_energy_eV_per_atom": -0.658, "structure_is_from": "the Materials Project"}, {"formula": "V2AlC", "space_group": "P6_3/mmc", "share_of_atoms": 0.111, "formation_energy_eV_per_atom": -0.59, "structure_is_from": "the Materials Project"}, {"formula": "AlAs", "space_group": "F-43m", "share_of_atoms": 0.028, "formation_energy_eV_per_atom": -0.626, "structure_is_from": "the Materials Project"}], "energy_above_that_mixture_meV_per_atom": 52}, "structure": {"cell": {"a": 2.996, "c": 12.183}, "sites": [["V", "2g", 0, 0, 0.3514], ["V", "2h", "1/3", "2/3", 0.1744], ["Al", "1a", 0, 0, 0], ["C", "2i", "2/3", "1/3", 0.2604], ["As", "1d", "1/3", "2/3", 0.5]], "relaxed_in": "r²SCAN", "before_relaxation": {"source": "a calculated one from the Open Quantum Materials Database", "space_group": "P-6m2", "cell": {"a": 3.002, "c": 12.26}, "sites": [["V", "2g", 0, 0, 0.3492], ["V", "2h", "1/3", "2/3", 0.1731], ["Al", "1a", 0, 0, 0], ["C", "2i", "2/3", "1/3", 0.259], ["As", "1d", "1/3", "2/3", 0.5]]}}, "notes_on_the_results": {"notes": ["Through its 3 C and 3 As, V1 shares a face with 1 V, edges with 9 V, and corners with 9 V (V–C/As–V 140 to 179°). Through its 3 C, V2 shares edges with 3 V, and corners with 9 V (V–C–V 96 to 179°). That count leaves out Al.", "The formation energy is relative to bcc V, fcc Al, graphite and black As (not its usual form).", "No lower state came from starting with parallel or opposed spins."]}, "run_times": {"relaxation_and_ground_state": ["The learned potential PET-OMat, first guess at the structure, which DFT may not use (8 atoms): 9 s on 4 vCPUs (AMD EPYC).", "r²SCAN single point, 10 runs (8 atoms): from 13 s (432 k-points, light settings) to 30 s (432 k-points, spin-polarised, light settings) on 4 vCPUs (Intel Xeon), summing to 3.5 min.", "r²SCAN single point, 2 runs (16 atoms, spin-polarised, light settings): 10 s (216 k-points) and 25 s (288 k-points) on 16 vCPUs.", "r²SCAN relaxation (8 atoms, 432 k-points, 5 steps): 30 s on 4 vCPUs (Intel Xeon).", "r²SCAN single point with band energies (8 atoms, 676 k-points, bands at 216 k-points): 23 s on 4 vCPUs (Intel Xeon).", "Together these used 27 vCPU-minutes."]}}